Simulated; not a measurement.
{"formula": "Ni4RuAl5", "space_group": "P4/mmm", "property": "electric field gradients and quadrupole couplings", "method": {"name": "r²SCAN", "program": "our DFT code", "known_error": "In our tests on 74 crystals, 83 quadrupole couplings of various elements lay typically 10% from the measured ones, and within 25% four times in five, though small ones can be far off."}, "notes": ["The gradients are for atoms at rest. Vzz is the tensor's principal value of largest size. A coupling is the size of eQVzz/h, for the isotope's tabulated quadrupole moment Q (Stone, IAEA, INDC(NDS)-0833, 2021). A site's number counts its element's sites in the structure's order."], "caution": "Some of these results are doubtful; see the notes after them.", "values": {"sites": {"Ni1": {"Vzz_1e21_V_per_m2": -1.42, "asymmetry": 0.0, "isotope": "61Ni", "quadrupole_coupling_size_MHz": 5.56, "highest_NQR_line_MHz": 2.78}, "Ni2": {"Vzz_1e21_V_per_m2": -0.9, "asymmetry": 0.0, "isotope": "61Ni", "quadrupole_coupling_size_MHz": 3.54, "highest_NQR_line_MHz": 1.77}, "Ru": {"Vzz_1e21_V_per_m2": 5.57, "asymmetry": 0.0, "isotope": "101Ru", "quadrupole_coupling_size_MHz": 61.9, "highest_NQR_line_MHz": 18.6}, "Al1": {"Vzz_1e21_V_per_m2": -0.3, "asymmetry": 0.0, "Vzz_axis": "along c (towards a neighbouring Al)", "isotope": "27Al", "quadrupole_coupling_size_MHz": 1.06, "highest_NQR_line_MHz": 0.319}, "Al2": {"Vzz_1e21_V_per_m2": 0.27, "asymmetry": 0.0, "Vzz_axis": "along c", "isotope": "27Al", "quadrupole_coupling_size_MHz": 0.945, "highest_NQR_line_MHz": 0.283}, "Al3": {"Vzz_1e21_V_per_m2": -0.08, "asymmetry": 0.0, "Vzz_axis": "along c", "isotope": "27Al", "quadrupole_coupling_size_MHz": 0.295, "highest_NQR_line_MHz": 0.088}}}, "structure": {"cell": {"a": 2.921, "c": 14.179}, "sites": [["Ni", "2g", 0, 0, 0.2047], ["Ni", "2g", 0, 0, 0.4003], ["Ru", "1a", 0, 0, 0], ["Al", "1d", 0.5, 0.5, 0.5], ["Al", "2h", 0.5, 0.5, 0.1028], ["Al", "2h", 0.5, 0.5, 0.3027]], "relaxed_in": "r²SCAN", "starting_structure": "a calculated one from the Alexandria database"}, "ground_state": {"method": "r²SCAN", "program": "our DFT code", "energy_above_hull_meV_per_atom": 27, "magnetic_order": "none"}, "notes_on_the_results": {"notes": ["At Al3, a coarser mesh of k-points changes the gradient by 8%.", "By Löwdin's projections, Al1's p orbital along the axis of Vzz holds 0.82 electrons, and the two across it 0.82 each on average; Al2's p orbital along the axis of Vzz holds 0.75 electrons, and the two across it 0.76 each on average; Al3's p orbital along the axis of Vzz holds 0.82 electrons, and the two across it 0.82 each on average. These counts move charge from anions to cations, so they compare only between sites with like neighbours, and to about 0.03 electron. In our tests an imbalance of under 0.2 electron followed the gradient poorly.", "The gradient at Ni1 and Ni2 is less sure than the known error says. In our repeats of gradients over 0.3 × 10²¹ V/m² that passed our other checks, our DFT code's and VASP's sizes differed by over a quarter at 17 of 48 sites of Ni and 12 of 44 of Ir, against 4% of all others.", "At Ni1, Ni2 and Ru, a coarser mesh of k-points may change the gradient by up to a quarter, or by 0.04 × 10²¹ V/m² where it is small."]}, "run_times": {"this_property": ["Our DFT code, r²SCAN single point with electric field gradients (10 atoms, 3,136 k-points): 20 s on 16 vCPUs (AMD EPYC).", "Our DFT code, r²SCAN single point with electric field gradients (10 atoms, 1,452 k-points): 25 s on 4 vCPUs (AMD EPYC).", "Our DFT code, r²SCAN single point (10 atoms, 864 k-points): 20 s on 4 vCPUs (AMD EPYC).", "Together these used 8.3 vCPU-minutes."]}}